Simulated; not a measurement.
{"formula": "V4IrGaC2", "space_group": "P-6m2", "property": "electric field gradients and quadrupole couplings", "method": {"name": "r²SCAN", "program": "dft", "known_error": "These runs use's own PAW data, which differ from the ground state's."}, "notes": ["The gradients are for atoms at rest. Vzz is the tensor's principal value of largest size. A coupling is the size of eQVzz/h, for the isotope's tabulated quadrupole moment Q (Stone, IAEA, INDC(NDS)-0833, 2021). A site's number counts its element's sites in the structure's order.", "Spin–orbit coupling is left out, which can move the gradients at and beside Ir. In our tests it moved some heavy elements' by next to nothing, and Bi's in Bi₂Se₃ by over half."], "caution": "Some of these results are doubtful; see the notes after them.", "values": {"sites": {"V1": {"Vzz_1e21_V_per_m2": 1.47, "asymmetry": 0.0, "isotope": "51V", "quadrupole_coupling_size_MHz": 1.84, "highest_NQR_line_MHz": 0.395}, "V2": {"Vzz_1e21_V_per_m2": -0.54, "asymmetry": 0.0, "isotope": "51V", "quadrupole_coupling_size_MHz": 0.676, "highest_NQR_line_MHz": 0.145}, "Ir": {"Vzz_1e21_V_per_m2": -17.9, "asymmetry": 0.0, "Vzz_axis": "along c", "isotope": "191Ir", "quadrupole_coupling_size_MHz": 353, "highest_NQR_line_MHz": 176}, "Ga": {"Vzz_1e21_V_per_m2": -13.0, "asymmetry": 0.0, "isotope": "69Ga", "quadrupole_coupling_size_MHz": 53.8, "highest_NQR_line_MHz": 26.9}, "C": {"Vzz_1e21_V_per_m2": 0.08, "asymmetry": 0.0}}}, "structure": {"cell": {"a": 2.871, "c": 12.934}, "sites": [["V", "2g", 0, 0, 0.3361], ["V", "2h", "1/3", "2/3", 0.1628], ["Ir", "1a", 0, 0, 0], ["Ga", "1d", "1/3", "2/3", 0.5], ["C", "2i", "2/3", "1/3", 0.2499]], "relaxed_in": "r²SCAN", "starting_structure": "a calculated one, made by putting other elements into a structure from the Materials Project or the Crystallography Open Database and relaxing it with the learned potential PET-OMat"}, "ground_state": {"method": "r²SCAN", "program": "dft", "energy_above_hull_meV_per_atom": 1, "magnetic_order": "none"}, "notes_on_the_results": {"notes": ["By Löwdin's projections in the DFT code, Ir's d orbitals hold 7.88 electrons, and dxy + dx²−y² − (dxz + dyz)/2 − dz² is −0.08, with z along the axis of Vzz. These counts move charge from anions to cations, so they compare only between sites with like neighbours, and to about 0.03 electron. A positive imbalance makes Vzz more positive, but uneven p orbitals, which aren't counted, often outweigh it.", "The gradient at Ir is less sure than the known error says.", "At V1, V2, Ga and C, a coarser mesh of k-points may change the gradient by up to a quarter, or by 0.04 × 10²¹ V/m² where it is small."]}, "run_times": {"this_property": ["r²SCAN single point with electric field gradients (8 atoms, 5,488 k-points): 1.7 min on 4 vCPUs (Intel Xeon).", "r²SCAN single point with electric field gradients on a coarser k-mesh as a check (8 atoms, 2,420 k-points): 22 s on 4 vCPUs (Intel Xeon).", "r²SCAN single point (8 atoms, 1,156 k-points): 27 s on 4 vCPUs (AMD EPYC).", "Together these used 9.9 vCPU-minutes."]}}